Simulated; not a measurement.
{"formula": "LaTa3O9", "space_group": "Pnma", "property": "point defect", "of": {"defect": "Mn on Ta's site", "site": ["Ta", "4a", 0, 0, 0]}, "method": {"name": "HSE06 supercell at one k-point, with the atoms held where r²SCAN left them after a search in PBEsol, and corrected for its size", "program": "VASP 6.6.1, with our DFT code for the band gap and the permittivities, and pydefect 0.10.1 for the correction", "known_error": "Twelve levels of V to Ni in five semiconductors, none an oxide or halide, lay 0.2 eV too near the valence band on average and up to 0.75."}, "notes": ["Charges from +2 to −4 were calculated, in a supercell of 104 atoms whose images lie 10.1 Å apart. There, at one mean-value k-point, away from Γ, VASP relaxed 42 defect structures with PBEsol, and then, with r²SCAN, the best at each charge that the defect held. A relaxation stops, often at its first step in the second functional, once it is predicted to gain under 4 meV more in the first or 8 meV in the second, and that gain is counted. One that runs out of steps may have up to 50 meV left. The size correction (after Kumagai and Oba) uses a static permittivity taken as 30 to over 200 by axis. In our DFT code's perturbation theory with r²SCAN a polar vibration is too near zero in frequency to fix the permittivity, and that vibration is taken as real and very soft. Of two sites it is on the one that is lowest at a charge of +2, by 0.65 eV in PBEsol. Its other charges were started only there, and on another site its levels may differ.", "Only the nearest neighbours are listed, so longer bonds may be left out.", "In such a compound of Ta, HSE06's gap may be too wide as well as too narrow, and the levels' depths err with it.", "The remaining notes are on the crystal's structure and ground state.", "In a wide-gap oxide of Ti, V, Nb, Ta, Mo or W, the gap in r²SCAN is typically 0 to 15% below the measured edge of absorption, by our tests."], "caution": "Some of these results are doubtful; see the notes after them.", "structure": {"cell": {"a": 6.589, "b": 7.685, "c": 12.528}, "sites": [["La", "4c", 0.0486, 0.25, 0.5231], ["Ta", "4a", 0, 0, 0], ["Ta", "8d", 0.2188, 0.0022, 0.2836], ["O", "4c", 0.1918, 0.25, 0.3186], ["O", "4c", 0.2938, 0.25, 0.7959], ["O", "4c", 0.4364, 0.25, 0.5204], ["O", "8d", 0.0271, 0.0327, 0.1565], ["O", "8d", 0.0899, 0.017, 0.6657], ["O", "8d", 0.2165, 0.5278, 0.4568]], "relaxed_in": "r²SCAN", "starting_structure": "a measured one from the Crystallography Open Database"}, "values": {"host_band_gap_eV": 4.29, "stable_charges": [0, -1, -2, -3], "further_charges_may_be_stable": true, "transition_levels": [{"charges": "0/-1", "above_valence_band_eV": 0.19, "below_conduction_band_eV": 4.1}, {"charges": "-1/-2", "above_valence_band_eV": 2.18, "below_conduction_band_eV": 2.11}, {"charges": "-2/-3", "above_valence_band_eV": 3.33, "below_conduction_band_eV": 0.96}]}, "ground_state": {"method": "r²SCAN", "program": "our DFT code", "energy_above_hull_meV_per_atom": 0, "magnetic_order": "none"}, "notes_on_the_results": {"notes": ["VASP then ran HSE06 on seven of the defect's structures and on the perfect cell, with the atoms held. Those are the states that were stable in r²SCAN or might become so, with any other spin that lay lowest in PBEsol but that neither of the two could hold, and the hybrid hasn't tested any other charge. The valence-band top is the perfect cell's highest level, moved by r²SCAN's step from its k-point to the true top, and the gap of 4.3 eV is HSE06's by our DFT code. These values leave out spin–orbit coupling, which narrows the ground state's gap by 0.03 eV.", "The study in r²SCAN has these doubts. At a charge of +2, but for the move of the valence-band top to HSE06's, holes are bound hardly more deeply than in the perfect crystal, if at all, and may lie on the host. So that charge isn't counted. Whether a charge more positive than 0 is stable isn't known, since that turns on an energy that this method can't give. The hybrid ran only on its structures, so a level beside a charge of +2 isn't settled here either.", "As the Fermi level rises through the gap, the defect's charge goes from 0 to −1, then −2, then −3. (0/−1) lies 0.19 eV above the valence-band top and 4.10 eV below the conduction-band bottom. (−1/−2) lies 2.18 eV above the valence-band top and 2.11 eV below the conduction-band bottom. (−2/−3) lies 3.33 eV above the valence-band top and 0.96 eV below the conduction-band bottom. No positive state was found to be stable in the gap.", "Counting from the valence-band top, the study from r²SCAN's energies, in the same gap, has (+2/0) unsettled at 0.29 eV; (0/−1) at 0.60 eV; (−1/−2) at 2.76 eV; (−2/−3) at 3.59 eV. Not all of that study's levels are settled.", "At a charge of 0, with two unpaired electrons and 76% of the atoms' spin on one Mn, it has 6 O at 1.77 to 2.02 Å, where Ta had 6 O at 1.96 to 1.98 Å. At a charge of −1, with three unpaired electrons and 96% of the atoms' spin on one Mn, it has 6 O at 1.89 to 1.93 Å, where Ta had 6 O at 1.96 to 1.98 Å. At a charge of −2, with four unpaired electrons and 95% of the atoms' spin on one Mn, it has 6 O at 1.89 to 2.08 Å, where Ta had 6 O at 1.96 to 1.98 Å. At a charge of −3, with five unpaired electrons and 95% of the atoms' spin on one Mn, it has 6 O at 2.06 to 2.12 Å, where Ta had 6 O at 1.96 to 1.98 Å.", "In HSE06 some of the charge is in a band at a charge of −4, so that state is left out.", "At a charge of +2 the run of a structure that isn't among the stable ones in r²SCAN didn't finish soundly, and is left out.", "At a charge of 0, HSE06 leaves a force of 2.7 eV/Å, net of any in the perfect cell, on an atom, so that state might gain up to some tenths of an eV by relaxing.", "Where Mn has a partly filled d or f shell, its levels are less sure, since its structures and spins come from semilocal functionals, and a hybrid too can misplace such a shell. At a charge of +2 a state with two unpaired electrons lay lowest in PBEsol, but had some of its charge in a band. So the one that was kept, with no unpaired electrons, may be an excited state, and that charge more stable than it seems.", "Another form of this crystal is 4 meV per atom lower, so this one may be unstable to a distortion that this supercell can't hold."]}, "run_times": {"this_property": ["Our DFT code, r²SCAN single point (52 atoms, 18 k-points): 13 s on 16 vCPUs (AMD EPYC).", "Our DFT code, HSE06 single point (52 atoms, 8 k-points): 3.9 min on 16 vCPUs (AMD EPYC).", "Our DFT code, r²SCAN single point with band energies (52 atoms, 32 k-points, bands at 4 k-points): 14 s on 16 vCPUs (AMD EPYC).", "Our DFT code, r²SCAN DFPT Γ-point phonons, permittivity and Born charges with their ground state (52 atoms, 18 k-points, further k-points of its own for the field's response): 5.3 min on 16 vCPUs (AMD EPYC).", "Our DFT code, r²SCAN DFPT Γ-point phonons with their ground state (52 atoms, 72 k-points): 11 min on 16 vCPUs (AMD EPYC).", "pydefect, finite-size charge corrections, 48 runs: 2 to 5 s each on 4 vCPUs, summing to 3.0 min.", "Its runs, timed or not, include those on the perfect crystal, and the semilocal search for the defect's structures."]}}